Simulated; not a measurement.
{"formula": "AgGaCl4", "space_group": "I-4", "property": "orbital make-up of the electronic states", "method": {"name": "r²SCAN+rVV10, with Löwdin's projections of the states", "program": "our DFT code", "known_error": "In our tests on 61 crystals, our DFT code and VASP agreed within 0.05 eV on a centre and 1 point on a share nine times in ten, but another choice of orbitals often changes a share by 10 to 60% of itself, and typically moves a centre by 0.1 eV, or by 0.3 for an early metal's d and 0.7 for a metal's p."}, "notes": ["Our DFT code projects the states on free atoms' orbitals, made orthogonal by Löwdin's method, and our own script averages over energy, so counts and shares are approximate.", "A shell's centre is the mean energy of the middle 80% of its filled states, over all its element's atoms, and its marks are the means around their 10% and 90% points. Its count includes its share of the bonds, so a formally empty shell has one too.", "Energies are from the valence-band top, and states are counted down to −12 eV, or −17 for Ga 4s, Ga 4p and Cl 3p. A shell may have gaps between its marks, so its centre is a mean and needn't be a level. Weight in a distant band can pull a mark far out, and the centre too.", "The shares of the highest filled and the lowest empty state are means over any states that are degenerate with them. Those within 0.3 eV can differ, since a flatter band nearby can outweigh that state.", "The remaining notes are on the crystal's structure and ground state.", "r²SCAN+rVV10 puts Cu's and Ag's filled d levels too high, so such a compound's gap is typically 1 to 2 eV too narrow, and can close."], "caution": "Some of these results are doubtful; see the notes after them.", "values": {"filled_shells": {"Ag 4d": {"electrons_per_atom": 9.9, "centre_eV": -1.23, "lower_mark_eV": -3.0, "upper_mark_eV": -0.1}, "Ga 4s": {"electrons_per_atom": 0.9, "centre_eV": -8.32, "lower_mark_eV": -15.2, "upper_mark_eV": -5.8}, "Ga 4p": {"electrons_per_atom": 1.5, "centre_eV": null, "lower_mark_eV": null, "upper_mark_eV": -2.4}, "Cl 3p": {"electrons_per_atom": 5.4, "centre_eV": -2.26, "lower_mark_eV": -4.2, "upper_mark_eV": -0.4}}, "shares_within_0.3_eV_of_the_valence_band_top_percent": {"Ag 4d": 52, "Cl 3p": 46, "the rest": 1}, "shares_within_0.3_eV_of_the_conduction_band_bottom_percent": {"Ga 4s": 25, "Cl 3p": 20, "Ga 4p": 1, "the rest": 54}, "shares_of_the_highest_filled_state_percent": {"Cl 3p": 50, "Ag 4d": 49, "the rest": 1}, "shares_of_the_lowest_empty_state_percent": {"Ga 4s": 24, "Cl 3p": 17, "the rest": 58}}, "structure": {"cell": {"a": 5.564, "c": 10.364}, "sites": [["Ag", "2a", 0, 0, 0], ["Ga", "2c", 0, 0.5, 0.25], ["Cl", "8g", 0.2029, 0.2447, 0.368]], "relaxed_in": "r²SCAN+rVV10", "starting_structure": "a calculated one, made by putting other elements into a structure from the Materials Project or the Crystallography Open Database and relaxing it with the learned potential PET-OMat"}, "ground_state": {"method": "r²SCAN+rVV10", "program": "our DFT code", "energy_above_hull_meV_per_atom": 17, "magnetic_order": "none"}, "notes_on_the_results": {"notes": ["Part of Ga 4p lies far down, among the s bands, which pull its lower mark down to −15.2 eV, and can pull its centre too, which comes out at −7.49 eV, so neither is given as a value.", "The rest of the states lies in shells that aren't named, such as most elements' outer s, or in no orbital, as between the atoms. At the conduction-band bottom it is so large that the named shells are a poor description. Most metals' empty p shells aren't projected on, so their neighbours' counts and shares take in part of that weight.", "The remaining notes are on the crystal's structure and ground state.", "The crystal lies 17 meV per atom above another structure of this formula, one built by analogy with a form of LiGaCl₄, in space group P2_1/c."]}, "run_times": {"this_property": ["Our DFT code, r²SCAN+rVV10 single point with density of states (6 atoms, 5×5×5 k-mesh, 12×12×12 k-mesh for the density of states): 30 s on 16 vCPUs (Intel Xeon)."]}}